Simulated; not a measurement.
{"formula": "AuAsOS", "space_group": "P2_1", "property": "point defect", "of": {"defect": "As on S's site", "site": ["S", "2a", 0.3598, 0.2465, 0.1874]}, "method": {"name": "r²SCAN supercell at one k-point, searched from several starting structures in PBEsol, corrected for its size, and set against HSE06's band edges", "program": "VASP 6.6.1, with our DFT code for the band edges and the permittivity, and pydefect 0.10.1 for the correction"}, "notes": ["The band edges are HSE06's, by our DFT code, 2.9 eV apart. Aligned by the mean electrostatic potential, HSE06's valence-band top lies 0.32 eV below r²SCAN's, and its conduction-band bottom 0.25 eV above r²SCAN's, whose gap is 2.29 eV with the supercell's settings. These values leave out spin–orbit coupling, which narrows the ground state's gap by 0.14 eV. Unless it is said below, a deep level stays put while those edges move, so its depth changes by that edge's shift.", "Only the nearest neighbours are listed, so longer bonds may be left out.", "The remaining notes are on the crystal's structure and ground state.", "In our tests on compounds of Rh, Ir, Pd, Pt or Au with oxygen or a halogen, the gap in r²SCAN was typically 30 to 50% narrower than HSE06's, which may itself be too wide.", "With spin–orbit coupling a gap in r²SCAN is usually too narrow, so it needn't be nearer the real one than the gap without."], "caution": "Some of these results are doubtful; see the notes after them.", "structure": {"cell": {"a": 6.607, "b": 4.559, "c": 12.325, "beta": 98.16}, "sites": [["Au", "2a", 0.0544, 0, 0.1866], ["Au", "2a", 0.3406, 0.2102, -0.0003], ["As", "2a", 0.0335, 0.7502, 0.5926], ["As", "2a", 0.452, 0.3899, 0.7046], ["O", "2a", 0.0804, -0.077, 0.466], ["O", "2a", 0.2971, 0.6286, 0.6151], ["S", "2a", 0.2229, 0.2003, 0.8141], ["S", "2a", 0.3598, 0.2465, 0.1874]], "relaxed_in": "r²SCAN", "starting_structure": "a calculated one from the Open Quantum Materials Database"}, "values": {"stable_charges": null, "transition_levels": null, "formation_energy_with_fermi_level_at_valence_band_top_eV": null, "formation_energy_with_fermi_level_in_mid_gap_eV": null}, "ground_state": {"method": "r²SCAN", "program": "our DFT code", "energy_above_hull_meV_per_atom": 65, "magnetic_order": "none"}, "notes_on_the_results": {"notes": ["Charges from +3 to −1 were calculated, in a supercell of 64 atoms whose images lie 11.3 Å apart. There, at one mean-value k-point, away from Γ, VASP relaxed 16 defect structures with PBEsol, and then, with r²SCAN, the best at each charge that the defect held. A relaxation stops, often at its first step in the second functional, once it is predicted to gain under 4 meV more in the first or 8 meV in the second, and that gain is counted. One that runs out of steps may have up to 50 meV left. The size correction (after Kumagai and Oba) uses a static permittivity of 6.1 to 8.6 by axis. Of two sites it is on the one that is lowest at a charge of −1, by 0.06 eV in PBEsol. Its other charges were started only there, and on another site its levels may differ.", "The defect's levels aren't settled, since at a charge of +3 and +1 the whole cell rearranged. Started from the same rearrangement, the perfect supercell gains nothing that matters in PBEsol, so the rearrangement is the defect's own, and reaches too far for this cell.", "The study goes on without counting those runs of the defect, so none of the numbers below is settled. That leaves no calculated state at a charge of +3, though one there may be stable. It may lie far lower, so any formation energy below may be far too high, and any charge beyond those that were calculated is a guess. As the Fermi level rises through the gap, the defect's charge goes from 0 to −1. (0/−1) lies 1.10 eV above the valence-band top and 1.76 eV below the conduction-band bottom: its hole traps itself on a single As (one with 1 As and 2 Au neighbours). That comes from the closed shell's own orbital, counted from the band edge, which avoids the self-interaction that spreads such a carrier. This level moves with that edge, so HSE06's shift is no part of its depth. In our tests a carrier that spreads this far over its neighbours came out 0.2 to 0.3 eV too deep in a cell of the usual size. A missing state could only deepen the acceptor level.", "At a charge of −1, it has 2 Au at 2.39 Å and 1 As at 2.46 Å, where S had 2 Au at 2.31 Å and 1 As at 2.34 Å, and lies 0.3 Å off the site. At a charge of 0 the defect has the trapped hole. 34% of its orbital is on one As, with 29% in all on three Au and 7% on another As nearby. The first As's 2 bonds to Au, of 2.39 Å, shorten by between 0.01 and 0.04 Å, and its bond to As, of 2.46 Å, lengthens by 0.01 Å. The As moves 0.29 Å relative to those neighbours.", "Formation energy, not settled: 1.13 eV with the Fermi level in mid-gap (1.46 eV at the valence-band top and −0.30 eV at the conduction-band bottom), under the conditions of growth that favour the defect most, with chemical potentials, counted from the elements at 0 K, of −0.24 eV for As and −0.17 eV for S, in equilibrium with solid AuS from our own calculations, solid Au₂AsS₂ from our own calculations and solid Au₂S from the Materials Project. Under the conditions that favour it least, it costs 0.05 eV more. Where the energy is below zero, the defect would form until it had moved the Fermi level. These energies put the crystal 65 meV per atom above its competing phases of other formulas, so it is taken as level with them, which narrows the chemical potentials' range or fixes them.", "At a charge of 0 the defect can capture an electron from the conduction-band bottom, which frees 1.76 eV. Its luminescence isn't settled, since its levels aren't, so these numbers are only for information. The atoms then move, by 5.8 amu^½ Å in mass-weighted distance, and give 0.36 eV to phonons, so the emission peaks at 1.41 eV. Of that relaxation, 0.08 eV is the correction for the cell's size, mostly for the ions' polarisation beyond it. The motion and its forces are only those within the cell. By the forces that set off that motion, the phonons' mean energy is 31 meV, and so the Huang–Rhys factor is 11. That makes the band 0.25 eV wide at half its height in the cold, and 0.34 eV at 300 K. The two states' parabolas cross 1.4 eV up, which is the classical barrier to capture without light. Any error in HSE06's gap passes into these energies.", "At a charge of +3 and +1 at least one starting structure didn't settle, or rearranged the whole cell, and is left out.", "These further numbers aren't settled. States at a charge of +3 and +1 aren't counted, since the whole cell rearranged. If they are counted, then by r²SCAN's own states, at +3, +2, +1, 0 and −1, without the trapped one, (+1/0) lies 0.54 eV above the valence-band top, and the uncounted state at a charge of +3 misses being stable by 1.43 eV. A carrier in a wide orbital is counted from its band edge there, and moves with it from r²SCAN to HSE06. The energy of so spread a hole depends on the cell. At its one k-point, the perfect crystal's highest filled level lies 0.09 eV below the valence-band top.", "The remaining notes are on the crystal's structure and ground state.", "The crystal's relaxation moved far from the starting structure."], "on_the_method": {"known_error": "This sort of defect wasn't checked systematically, but donors' levels deeper than 0.1 eV were 0.4 eV from measured ones on average, and anion vacancies' 0.6 eV; formation energies were 0.5 eV off for Schottky and Frenkel pairs, nearly all in halides, and a like calculation of neutral oxygen vacancies was 0.8 eV off."}}, "run_times": {"this_property": ["Our DFT code, r²SCAN single point (16 atoms, 32 k-points): 29 s on 4 vCPUs (Intel Xeon).", "Our DFT code, HSE06 single point with band energies (16 atoms, 32 k-points, bands at 6 k-points): 2.5 min on 16 vCPUs (AMD EPYC).", "Our DFT code, r²SCAN single point with band energies (16 atoms, 70 k-points, bands at 4 k-points): 69 s on 4 vCPUs (Intel Xeon).", "Our DFT code, r²SCAN DFPT Γ-point phonons, permittivity and Born charges with their ground state (16 atoms, 40 k-points, further k-points of its own for the field's response): 53 s on 16 vCPUs (AMD EPYC).", "pydefect, finite-size charge corrections, 24 runs: 1 to 5 s each on 4 vCPUs, summing to 61 s.", "Its runs, timed or not, include those on the perfect crystal, and any on an element, but not those behind its hull of competing phases."]}}